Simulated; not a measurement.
{"formula": "NaNdSeS", "space_group": "R3m", "property": "refractive index and optical absorption", "method": {"name": "r²SCAN+rVV10 by independent particles, moved to HSE06's gap, without excitons, local fields, phonons or spin–orbit coupling", "program": "our DFT code", "known_error": "We have no test with 4f electrons held in the core, and in our tests on 54 other crystals with direct gaps over 1.2 eV, it missed the refractive index measured below the gap by 3% on average."}, "notes": ["The 4f electrons of Nd are held in the core, so every transition from or to them is missing, and the real crystal can absorb light below these onsets.", "The onsets share the error of HSE06's gap. In our tests on six semiconductors with 4f electrons in the core, HSE06's gap was narrower than the measured one, mostly an edge of absorption, by 0.35 eV on average and by up to 0.6.", "Coordinates of k are in the reciprocal axes of the conventional cell.", "The remaining notes are on the crystal's structure and ground state.", "Nd is calculated as trivalent, with its 4f electrons held in the core, so their moment and levels are left out. Its PAW file is pslibrary's, regenerated with an added f projector that was set by agreement with VASP.", "The gap in r²SCAN+rVV10 is usually too narrow, but the 4f levels that are left out, above all Pr's and Tb's, can really lie inside a wide gap, and make the real one narrower still."], "structure": {"cell": {"a": 4.176, "c": 20.208}, "sites": [["Na", "3a", 0, 0, 0], ["Nd", "3a", 0, 0, 0.4945], ["Se", "3a", 0, 0, 0.2454], ["S", "3a", 0, 0, 0.7528]], "relaxed_in": "r²SCAN+rVV10", "starting_structure": "a calculated one from the Alexandria database"}, "values": {"refractive_index_at_long_wavelengths": 2.33, "electronic_permittivity": 5.42, "refractive_index_at_589_nm": 2.48, "refractive_index_at_589_nm_by_polarisation": {"across c": 2.53, "along c": 2.36}, "birefringence_at_long_wavelengths": 0.13, "birefringence_at_589_nm": 0.17, "abbe_number": 11, "onset_of_direct_absorption_at_1_per_μm_eV": 3.45, "onset_above_band_gap_eV": 0.75, "onset_of_direct_absorption_at_10_per_μm_eV": 3.51, "direct_absorption_at_589_nm_per_μm": 0, "efficiency_of_an_ideal_solar_cell_0.5_μm_thick_by_direct_absorption_percent": 1.1}, "ground_state": {"method": "r²SCAN+rVV10", "program": "our DFT code", "energy_above_hull_meV_per_atom": 4, "magnetic_order_without_4f_moments": "none"}, "notes_on_the_results": {"notes": ["Every transition is moved up by 0.55 eV, which makes the least direct gap 3.45 eV, as in HSE06. The band gap in HSE06 is 2.70 eV, and without phonons nothing is absorbed between the two.", "The transition across r²SCAN+rVV10's least direct gap, at the zone-boundary point k = (0, 0.5, 1), is allowed: its Kane energy 2|p|²/m is 1.98 eV, as a mean over polarisations (3.0 across c and 0.00 along c). Another strong transition lies only 0.04 eV higher, and isn't counted.", "The polarisations' onsets lie close together: their spread, from where one reaches 1 per μm to where all do, is 0.01 eV.", "Up to 10 eV, the mean ε₂, smoothed by 0.1 eV, has peaks of 9.3 at 4.1 eV, 10 at 6.7 eV and 9.6 at 7.2 eV.", "Sunlight (AM1.5G) offers 4.0 mA/cm² above the band gap of 2.70 eV, of which a film 500 nm thick on a mirror, with no reflection at its front, absorbs 0.5 by direct transitions. With only the radiative loss of a perfect absorber with that gap, a film's efficiency would be 1.1%. With so indirect a gap a real film also absorbs with a phonon's help, as silicon does, and could be far more efficient."]}, "run_times": {"this_property": ["Our DFT code, HSE06 single point with band energies (4 atoms, 108 k-points, bands at 2 k-points): 21 s on 16 vCPUs (Intel Xeon).", "Our DFT code, r²SCAN+rVV10 single point with independent-particle optics (4 atoms, 196 k-points, 46 bands, k·p interpolation between the k-points): 30 s on 4 vCPUs (Intel Xeon).", "Our DFT code, r²SCAN+rVV10 single point with independent-particle optics (4 atoms, 196 k-points, 1 k-point for the optics, 14 empty bands): 22 s on 4 vCPUs (Intel Xeon).", "Together these used 9.1 vCPU-minutes."]}}